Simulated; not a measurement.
{"material": "amorphous HfAl₂O₅", "defect": "Si in place of O", "method": "These results are calculated by density functional theory, in the hybrid HSE06 unless a key names another functional. The film is modelled by 6 periodic cells, with no surface, which were chosen from 8 for a low energy and a wide gap. First the learned potential PET-MAD-S 1.6 quenched them from the melt at about 70 K/ps, with springs to keep hot anions from pairing. r²SCAN then aged each by keeping whichever of over 100 local disturbances lowered it, and r²SCAN+rVV10 relaxed it to zero stress. Plain r²SCAN then relaxed its atoms once more. Each site is a random O atom of a cell. The film only relaxes about the defect, and isn't melted or annealed with it, so an impurity that was there during growth may be bonded otherwise. Our plane-wave PAW DFT code relaxed each charge at fixed volume and spin, first in r²SCAN (500 eV) from distorted starts and from the neighbouring charges' structures, and then in HSE06 (450 eV) from the best of those, at the k-point (¼, ¼, ¼), with Γ too for the band edges. Spin–orbit coupling and zero-point motion are left out. Charged cells have Kumagai and Oba's correction, and vertical levels that of Gake et al., both in our own code, with the film's dielectric constants from perturbation theory in r²SCAN, at Γ in one to three of its cells.", "known_error": "In our tests, mostly on vacancies, H and main-group guests in oxides and nitrides, a site's thermodynamic level in HSE06 moved by 0.05 eV in VASP at the same structures (root mean square), by 0.2 in a cell four times as large, and by 0.2 with 60% more starts, which moved a mean of six sites by 0.1. Most hardly moved, and a few by 1 eV or more. Those starts moved HSE06's vertical levels by 0.4 eV, and formation energies in both HSE06 and r²SCAN by 0.2, apart from two sites in Si₃N₄. Where we compared them, HSE06's gaps of such cells lay from about 1.5 eV under measured ones (SiO₂ and AlN) to about 1 over (Nb₂O₅), so whether a level near an edge is in a real film's gap isn't settled.", "check_against_measurements": "In HSE06, eleven vertical levels in amorphous oxides were 0.9 eV from measured absorption, photoemission and detrapping energies (root mean square), which misses our bar of 0.6, though an absorption also has the attraction that these leave out. The error in a change was 1.2 eV, against 2.1 for predicting none. HSE06's thermodynamic levels in two silicate glasses failed against redox potentials in melts: under 80% of pairs were in order, and changes were worse than predicting none. A melt compensates each charge and these cells don't, and the errors follow the defect's charge, by about 1 eV for each unit.", "definitions": "A level is the Fermi level at which two relaxed charges are equal in energy, whatever barrier lies between them. A vertical level keeps the atoms of its first charge, and has no attraction between electron and hole. Each method's edges are its own highest filled and lowest empty levels of the same cell with nothing added. They can be tail states, and they and the film's own traps can lie on the miscoordinated atoms that a fast quench leaves. U is the level at which a charge gains an electron less that at which it loses one. It is given only at sites where every carrier is on or beside the defect, so its mean needn't be the difference of the mean levels. A carrier counts as spread if under about half of it lies in a sphere of 15 atoms' volume. So small a cell can't hold a shallow, hydrogen-like state. A state with no unpaired electron is spin-restricted. Each method has its own state of each charge, which is the lowest that it found, except that one with a spread carrier has to be 0.7 eV lower to count, and one with a carrier trapped elsewhere 0.5 eV. Charges that weren't tried can be lower, as the film itself can trap further carriers. A bond is any contact within 0.45 Å of the covalent radii's sum that no third atom bridges at over 80°. Formation energies have the Fermi level at the method's own valence edge, and exchange atoms with Si and O₂ molecules. They leave out what the glass itself gained, where undoing the defect shows a gain. An atom's spin or share is that in its Voronoi cell.", "charges_tried": ["+2", "+1", "0", "−1", "−2"], "site": "2 of 6", "place_angstrom": [7.16, 3.35, 1.19], "bonds_of_the_O_that_was_there_in_r2scan": "Al at 1.80, Al at 1.84, Hf at 2.27 Å", "the_host_cells_atoms_by_number_of_bonds_in_r2scan": {"Al": {"4": 13, "5": 8, "6": 7}, "Hf": {"6": 6, "7": 7, "8": 1}, "O": {"2": 2, "3": 49, "4": 19}}, "structure_before_relaxing_made_from_the_r2scan_host": {"lattice_angstrom": [[10.732, -0.236, -0.228], [-0.23, 10.615, 0.02], [-0.227, 0.023, 10.949]], "positions_angstrom": {"Al1": [4.7, 9.43, 9.65], "Al2": [2.92, 1.14, 8.83], "Al3": [5.49, 3.4, 0.52], "Al4": [5.31, 6.59, 3.25], "Al5": [2.24, 4.52, 8.93], "Al6": [5.73, 9.26, 7.14], "Al7": [6.22, 8.2, 0.74], "Al8": [2.58, 7.55, 4.81], "Al9": [5.25, 9.54, 4.17], "Al10": [9.05, 7.23, 0.06], "Al11": [7.95, 2.32, 3.15], "Al12": [4.5, 2.11, 3.25], "Al13": [7.86, 7.38, 3.32], "Al14": [5.04, 6.18, 6.59], "Al15": [5.91, 1.43, 9.15], "Al16": [9.43, 2.27, 7.7], "Al17": [-0.6, 1.37, 5.15], "Al18": [4.65, 0.27, 1.13], "Al19": [2.67, 4.89, 3.55], "Al20": [5.08, 3.78, 8.22], "Al21": [10.55, 3.86, 3.59], "Al22": [0.62, 2.43, 10.45], "Al23": [8.09, 4.91, 1.52], "Al24": [1.06, 1.83, 2.57], "Al25": [8.66, 4.99, 9.36], "Al26": [5.43, 4.01, 4.84], "Al27": [6.66, 6.83, 8.88], "Al28": [0.74, 5.28, 6.14], "Hf29": [8.53, -0.19, 9.1], "Hf30": [0.55, 10.45, 7.16], "Hf31": [2.9, 3.01, 6.3], "Hf32": [6.69, 1.67, 5.87], "Hf33": [3.79, 6.57, 0.07], "Hf34": [2.6, 7.97, 8.03], "Hf35": [10.46, 7.96, 4.89], "Hf36": [9.47, 9.7, 1.72], "Hf37": [1.23, 9.52, 10.48], "Hf38": [2.37, 10.08, 3.18], "Hf39": [0.43, 5.35, 0.76], "Hf40": [8.85, 2.06, 0.38], "Hf41": [9.8, 7.6, 8.19], "Hf42": [8.47, 5.2, 6.17], "O43": [7.37, 1.32, 10.04], "O44": [5.61, 3.12, 9.79], "O45": [8.56, 1.0, 2.12], "O46": [9.34, 3.96, -0.15], "O47": [6.26, 10.12, 8.63], "O48": [1.96, 6.53, 0.77], "O49": [9.52, 6.05, 1.44], "O50": [4.96, 7.33, 1.59], "O51": [9.13, 8.64, 3.42], "O52": [10.24, 9.81, 8.72], "O53": [1.07, 6.51, 4.94], "O54": [5.51, 7.72, 10.0], "O55": [2.69, 1.59, 3.19], "O56": [4.2, 3.96, 3.42], "O57": [10.38, 6.22, 6.79], "O58": [1.9, 4.11, 4.96], "O59": [4.45, 4.78, 0.48], "O60": [4.18, 9.16, 7.9], "O61": [0.35, -0.11, 5.1], "O62": [10.02, 4.21, 5.24], "O63": [8.95, 3.92, 7.9], "O64": [4.89, 0.15, 2.99], "O65": [1.16, 4.1, 10.24], "O66": [5.64, 5.45, 8.22], "O67": [8.44, 1.53, 4.71], "O68": [5.61, 9.82, 0.44], "O69": [3.46, 6.46, 3.61], "O70": [-0.24, 8.7, 0.62], "O71": [7.01, 5.95, 2.56], "O72": [1.09, 4.65, 2.64], "O73": [3.33, 3.12, 8.55], "O74": [2.4, 1.25, 7.08], "O75": [1.44, 8.68, 6.45], "O76": [8.18, 8.29, 9.41], "O77": [8.15, 6.2, 7.97], "O78": [6.3, 2.51, 3.73], "O79": [7.91, 8.2, 1.21], "O80": [7.03, 3.76, 5.82], "O81": [9.57, 8.8, 6.56], "O82": [0.73, 0.12, 2.37], "O83": [0.29, 2.5, 1.15], "O84": [4.73, 2.02, 1.36], "O85": [9.45, 0.06, -0.01], "O86": [5.92, 10.25, 5.67], "O87": [3.42, 6.95, 6.39], "O88": [2.99, 6.09, 9.05], "O89": [5.65, 2.14, 7.56], "O90": [9.93, 6.18, 9.88], "O91": [-0.16, 1.77, 6.82], "O92": [1.49, 4.33, 7.38], "O93": [4.53, 2.18, 5.2], "O94": [6.24, 8.18, 3.67], "O95": [9.89, 1.83, 9.33], "O96": [4.4, 0.63, 9.7], "O97": [8.98, 3.76, 2.75], "O98": [2.82, 10.04, 1.22], "O99": [1.99, 10.06, 8.61], "O100": [8.11, 1.12, 7.39], "O101": [6.15, 7.59, 7.14], "O102": [7.46, 5.95, 10.43], "O103": [1.76, 1.18, 10.21], "O104": [3.13, 8.56, 10.18], "O105": [1.31, 8.53, 3.74], "O106": [0.9, 7.92, 9.18], "O107": [0.13, 2.37, 3.92], "O108": [3.63, 9.02, 4.52], "O109": [5.69, 5.81, 4.9], "O110": [8.69, 6.62, 4.74], "O111": [4.43, 4.34, 6.48], "Si112": [7.16, 3.35, 1.19]}}, "gap_in_hse06_ev": 5.89, "gap_in_r2scan_ev": 4.81, "levels": [{"charges": "+2/+1", "above_valence_edge_in_hse06_ev": 4.5, "below_conduction_edge_in_hse06_ev": 1.38, "above_valence_edge_in_r2scan_ev": 3.61}, {"charges": "+1/0", "above_valence_edge_in_hse06_ev": 3.67, "below_conduction_edge_in_hse06_ev": 2.22, "above_valence_edge_in_r2scan_ev": 2.87, "notes_on_hse06": ["Here neither charge is the lowest anywhere in the gap."]}, {"charges": "0/−1", "above_valence_edge_in_hse06_ev": 4.47, "below_conduction_edge_in_hse06_ev": 1.42, "above_valence_edge_in_r2scan_ev": 3.52, "notes_on_hse06": ["Here neither charge is the lowest anywhere in the gap."]}, {"charges": "−1/−2", "above_valence_edge_in_hse06_ev": 3.63, "below_conduction_edge_in_hse06_ev": 2.26, "above_valence_edge_in_r2scan_ev": 2.86}, {"charges": "+2/0", "above_valence_edge_in_hse06_ev": 4.09, "below_conduction_edge_in_hse06_ev": 1.8, "above_valence_edge_in_r2scan_ev": 3.24}, {"charges": "0/−2", "above_valence_edge_in_hse06_ev": 4.05, "below_conduction_edge_in_hse06_ev": 1.84, "above_valence_edge_in_r2scan_ev": 3.19}, {"charges": "+2/−2", "above_valence_edge_in_hse06_ev": 4.07, "below_conduction_edge_in_hse06_ev": 1.82, "above_valence_edge_in_r2scan_ev": 3.22}], "vertical_levels": [{"from_charge": "+1", "to_charge": "+2", "above_valence_edge_in_hse06_ev": 1.62, "below_conduction_edge_in_hse06_ev": 4.27}, {"from_charge": "+1", "to_charge": "0", "above_valence_edge_in_hse06_ev": 4.87, "below_conduction_edge_in_hse06_ev": 1.01}, {"from_charge": "0", "to_charge": "+1", "above_valence_edge_in_hse06_ev": 2.44, "below_conduction_edge_in_hse06_ev": 3.45}, {"from_charge": "−1", "to_charge": "0", "above_valence_edge_in_hse06_ev": 1.75, "below_conduction_edge_in_hse06_ev": 4.14}, {"from_charge": "−1", "to_charge": "−2", "above_valence_edge_in_hse06_ev": 4.7, "below_conduction_edge_in_hse06_ev": 1.19}, {"from_charge": "−2", "to_charge": "−1", "above_valence_edge_in_hse06_ev": 2.5, "below_conduction_edge_in_hse06_ev": 3.39}], "u_by_charge_in_hse06_ev": {"+1": -0.83, "0": 0.8, "−1": -0.84}, "states_in_hse06": [{"charge": "+2", "unpaired_electrons": 0, "carriers": "on or beside the defect", "lowest_of_the_charges_tried_at_fermi_levels": "below 4.07 eV", "formation_energy_in_r2scan_ev": 2.46, "correction_included_in_hse06_ev": 0.56, "bonds_of_the_added_Si": "O at 1.70, O at 1.70, Al at 2.27, Al at 2.40 Å", "new_bonds_between_anions": ["O71–Si112 at 1.70 Å", "O78–Si112 at 1.70 Å"], "unpaired_electrons_tried_in_either_method": [0, 2], "starts": {"HSE06": 1, "r²SCAN": 15}, "largest_force_ev_per_angstrom": 0.042, "relaxed_positions_of_atoms_that_moved_over_0.15_angstrom": {"Al3": [4.91, 3.58, 0.42], "Al4": [5.1, 6.79, 3.37], "Al5": [2.4, 4.59, 9.16], "Al9": [5.19, 9.69, 4.21], "Al10": [8.99, 7.15, -0.07], "Al11": [8.06, 2.65, 3.29], "Al12": [4.37, 2.05, 3.19], "Al13": [7.7, 7.41, 3.49], "Al15": [5.93, 1.51, 9.34], "Al21": [10.76, 3.9, 3.67], "Al23": [8.61, 4.75, 1.27], "Hf31": [2.62, 3.14, 6.47], "Hf32": [6.8, 1.6, 6.07], "Hf33": [3.81, 6.7, -0.07], "Hf36": [9.7, 9.3, 1.69], "Hf39": [0.64, 5.5, 0.69], "Hf40": [8.99, 1.9, 0.47], "O45": [8.03, 1.46, 2.06], "O48": [2.02, 6.79, 0.73], "O49": [9.69, 6.12, 1.33], "O55": [2.64, 1.48, 3.3], "O56": [4.02, 3.83, 3.56], "O58": [1.72, 4.17, 4.96], "O59": [3.67, 4.65, -0.17], "O61": [0.18, -0.11, 5.13], "O65": [1.02, 4.13, 10.19], "O70": [-0.14, 8.58, 0.48], "O71": [6.69, 6.1, 2.71], "O78": [6.55, 3.57, 3.31], "O84": [4.59, 2.07, 1.33], "O85": [9.35, -0.1, 0.23], "O88": [2.99, 6.24, 8.92], "O92": [1.53, 4.48, 7.5], "O93": [5.24, 2.04, 4.79], "O94": [6.13, 8.28, 3.73], "O95": [9.95, 1.71, 9.39], "O97": [9.25, 3.85, 2.71], "O100": [8.28, 0.99, 7.44], "O109": [5.54, 5.8, 4.94], "O111": [4.37, 4.07, 6.41], "Si112": [6.45, 4.59, 1.96]}}, {"charge": "+1", "unpaired_electrons": 1, "carriers": "on or beside the defect", "formation_energy_in_r2scan_ev": 6.07, "correction_included_in_hse06_ev": 0.2, "bonds_of_the_added_Si": "O at 1.73, Al at 2.27, Al at 2.34, Hf at 2.92 Å", "new_bonds_between_anions": ["O78–Si112 at 1.73 Å"], "atoms_with_most_spin": [{"atom": "Si112", "spin": 0.5}, {"atom": "Hf40", "spin": 0.13, "from_the_added_atom_angstrom": 2.9, "bonds": "O at 1.97, O at 2.01, O at 2.06, O at 2.10, O at 2.24, O at 2.32, Si at 2.92 Å"}, {"atom": "Al23", "spin": 0.11, "from_the_added_atom_angstrom": 2.3, "bonds": "O at 1.74, O at 1.76, O at 1.80, Si at 2.34 Å"}], "other_minima": [{"uncorrected_energy_over_this_in_hse06_ev": 0.15, "unpaired_electrons": 1, "carriers": "some trapped elsewhere in the film"}], "unpaired_electrons_tried_in_either_method": [1, 3], "starts": {"HSE06": 2, "r²SCAN": 14}, "largest_force_ev_per_angstrom": 0.031, "relaxed_positions_of_atoms_that_moved_over_0.15_angstrom": {"Al3": [4.8, 3.34, 0.26], "Al5": [2.42, 4.55, 9.15], "Al9": [5.14, 9.64, 4.22], "Al11": [8.26, 2.34, 3.24], "Al13": [7.74, 7.55, 3.72], "Al21": [10.81, 3.92, 3.8], "Al23": [8.31, 5.12, 2.03], "Al28": [0.77, 5.37, 6.28], "Hf31": [2.73, 3.08, 6.43], "Hf32": [6.78, 1.6, 5.98], "Hf33": [3.69, 6.65, -0.02], "O45": [8.77, 1.06, 2.15], "O50": [5.05, 7.05, 1.5], "O51": [9.03, 8.71, 3.5], "O59": [3.72, 4.6, -0.19], "O62": [10.12, 4.18, 5.43], "O65": [1.04, 4.11, 10.14], "O71": [7.12, 6.16, 2.81], "O78": [6.51, 2.72, 3.03], "O80": [7.08, 3.68, 5.64], "O84": [4.33, 1.94, 1.25], "O88": [2.98, 6.21, 8.95], "O92": [1.62, 4.42, 7.48], "O93": [5.0, 2.13, 4.94], "O94": [6.09, 8.24, 3.75], "O97": [9.15, 3.92, 3.06], "O110": [8.68, 6.69, 4.94], "O111": [4.4, 4.18, 6.42], "Si112": [6.7, 3.5, 1.49]}}, {"charge": "0", "unpaired_electrons": 0, "carriers": "on or beside the defect", "formation_energy_in_r2scan_ev": 8.94, "bonds_of_the_added_Si": "O at 1.86, Al at 2.27, Al at 2.30, Hf at 2.78 Å", "new_bonds_between_anions": ["O78–Si112 at 1.86 Å"], "other_minima": [{"uncorrected_energy_over_this_in_hse06_ev": 0.09, "unpaired_electrons": 0}], "unpaired_electrons_tried_in_either_method": [0, 2], "starts": {"HSE06": 2, "r²SCAN": 21}, "largest_force_ev_per_angstrom": 0.039, "relaxed_positions_of_atoms_that_moved_over_0.15_angstrom": {"Al3": [4.9, 3.34, 0.28], "Al5": [2.44, 4.52, 9.13], "Al9": [5.11, 9.69, 4.24], "Al11": [8.21, 2.35, 3.2], "Al13": [7.71, 7.61, 3.82], "Al21": [10.79, 3.91, 3.82], "Al23": [8.23, 5.16, 2.11], "Al28": [0.82, 5.35, 6.3], "O45": [8.82, 0.99, 2.22], "O50": [5.03, 7.08, 1.51], "O51": [9.02, 8.73, 3.53], "O59": [3.77, 4.58, -0.2], "O62": [10.16, 4.16, 5.48], "O65": [1.04, 4.09, 10.12], "O71": [7.12, 6.3, 2.85], "O78": [6.43, 2.81, 3.23], "O79": [7.92, 8.28, 1.05], "O84": [4.29, 1.97, 1.25], "O88": [2.96, 6.21, 8.96], "O92": [1.7, 4.39, 7.45], "O93": [4.83, 2.19, 5.02], "O94": [6.06, 8.3, 3.8], "O97": [9.12, 3.95, 3.15], "O102": [7.44, 6.04, 10.31], "O108": [3.51, 9.13, 4.55], "O110": [8.69, 6.72, 4.99], "Si112": [6.79, 3.47, 1.53]}}, {"charge": "−1", "unpaired_electrons": 1, "carriers": "on or beside the defect", "formation_energy_in_r2scan_ev": 12.47, "correction_included_in_hse06_ev": 0.01, "bonds_of_the_added_Si": "Al at 2.36, Al at 2.47, Al at 2.48, Hf at 2.88 Å", "atoms_with_most_spin": [{"atom": "Si112", "spin": 0.58}, {"atom": "Hf40", "spin": 0.11, "from_the_added_atom_angstrom": 2.9, "bonds": "O at 1.94, O at 2.04, O at 2.12, O at 2.14, O at 2.18, O at 2.29, Si at 2.88 Å"}], "unpaired_electrons_tried_in_either_method": [1], "starts": {"HSE06": 1, "r²SCAN": 19}, "largest_force_ev_per_angstrom": 0.018, "relaxed_positions_of_atoms_that_moved_over_0.15_angstrom": {"Al3": [5.25, 3.46, 0.41], "Al4": [5.25, 6.86, 3.37], "Al5": [2.6, 4.5, 9.17], "Al6": [5.65, 9.26, 7.31], "Al8": [2.58, 7.74, 4.92], "Al9": [5.1, 10.05, 4.28], "Al10": [9.01, 7.15, -0.09], "Al11": [7.92, 1.58, 3.24], "Al12": [4.16, 2.24, 3.11], "Al13": [7.57, 7.82, 4.07], "Al17": [-0.3, 1.98, 5.24], "Al18": [4.35, 0.28, 1.12], "Al19": [2.68, 5.09, 3.59], "Al20": [5.23, 3.73, 8.24], "Al21": [10.87, 4.27, 3.8], "Al23": [8.38, 5.52, 2.46], "Al24": [0.85, 1.97, 2.54], "Al28": [0.92, 5.19, 6.32], "Hf30": [0.63, 10.44, 6.95], "Hf32": [6.85, 1.54, 5.89], "Hf35": [10.4, 7.53, 4.81], "Hf36": [9.49, 9.49, 1.69], "Hf37": [1.1, 9.58, 10.41], "Hf38": [2.09, 10.28, 3.35], "Hf39": [0.38, 5.26, 0.65], "Hf40": [8.98, 1.95, 0.38], "Hf41": [9.75, 7.6, 8.02], "Hf42": [8.57, 5.06, 6.05], "O43": [7.4, 1.21, 10.16], "O44": [5.76, 3.09, 9.82], "O45": [8.71, 0.64, 2.05], "O46": [9.29, 3.86, -0.28], "O50": [5.01, 7.13, 1.57], "O52": [10.17, 9.78, 8.52], "O53": [1.22, 6.24, 4.9], "O55": [2.45, 1.84, 3.14], "O56": [4.21, 4.13, 3.31], "O57": [10.44, 6.17, 6.62], "O58": [1.98, 3.99, 4.93], "O59": [4.03, 4.63, -0.14], "O60": [4.12, 9.15, 8.05], "O61": [0.88, 0.58, 4.99], "O62": [10.31, 3.85, 5.56], "O63": [8.78, 3.81, 7.81], "O64": [4.38, 0.32, 2.96], "O67": [8.68, 1.58, 4.87], "O68": [5.37, 9.75, 0.61], "O69": [3.45, 6.69, 3.66], "O70": [-0.22, 8.62, 0.49], "O71": [7.08, 6.59, 2.91], "O72": [1.19, 4.81, 2.59], "O73": [3.51, 3.03, 8.56], "O74": [2.66, 1.2, 7.01], "O75": [1.5, 8.55, 6.3], "O76": [8.17, 8.26, 9.2], "O77": [8.18, 6.11, 7.84], "O78": [6.56, 0.78, 3.95], "O79": [7.92, 8.32, 0.89], "O80": [7.05, 3.7, 5.46], "O81": [9.83, 8.82, 6.29], "O82": [0.55, 0.25, 2.42], "O83": [0.33, 2.64, 1.04], "O84": [4.48, 2.08, 1.26], "O85": [9.72, 0.01, -0.06], "O86": [5.67, 10.33, 5.99], "O91": [-0.01, 1.78, 6.99], "O92": [1.85, 4.37, 7.48], "O93": [4.68, 2.36, 4.92], "O94": [5.95, 8.52, 3.89], "O97": [9.49, 5.42, 3.87], "O98": [2.5, 10.11, 1.23], "O100": [8.18, 0.98, 7.43], "O102": [7.44, 6.02, 10.25], "O105": [1.14, 8.52, 3.78], "O106": [0.82, 7.93, 9.06], "O107": [-0.19, 2.79, 3.65], "O108": [3.46, 9.3, 4.61], "O110": [8.29, 6.97, 5.39], "Si112": [7.18, 3.55, 1.96]}}, {"charge": "−2", "unpaired_electrons": 0, "lowest_of_the_charges_tried_at_fermi_levels": "above 4.07 eV", "formation_energy_in_r2scan_ev": 15.33, "correction_included_in_hse06_ev": 0.27, "bonds_of_the_added_Si": "Al at 2.36, Al at 2.38, Al at 2.46, Hf at 2.91 Å", "unpaired_electrons_tried_in_either_method": [0], "starts": {"HSE06": 1, "r²SCAN": 8}, "largest_force_ev_per_angstrom": 0.019, "relaxed_positions_of_atoms_that_moved_over_0.15_angstrom": {"Al1": [4.64, 9.42, 9.8], "Al3": [5.28, 3.46, 0.43], "Al4": [5.25, 6.84, 3.37], "Al5": [2.6, 4.49, 9.18], "Al6": [5.66, 9.25, 7.34], "Al8": [2.59, 7.75, 4.93], "Al9": [5.1, 10.03, 4.31], "Al10": [9.01, 7.17, -0.08], "Al11": [7.86, 1.57, 3.27], "Al12": [4.19, 2.28, 3.08], "Al13": [7.58, 7.82, 4.05], "Al17": [-0.31, 1.9, 5.23], "Al18": [4.36, 0.28, 1.14], "Al19": [2.63, 5.13, 3.64], "Al20": [5.24, 3.73, 8.22], "Al21": [10.83, 4.24, 3.83], "Al23": [8.35, 5.46, 2.45], "Al24": [0.86, 1.98, 2.54], "Al26": [5.48, 4.09, 4.71], "Al28": [0.92, 5.18, 6.33], "Hf30": [0.65, 10.44, 6.98], "Hf31": [3.06, 3.03, 6.33], "Hf32": [6.83, 1.54, 5.9], "Hf35": [10.41, 7.55, 4.82], "Hf36": [9.49, 9.53, 1.7], "Hf38": [2.11, 10.29, 3.35], "Hf41": [9.76, 7.62, 8.04], "Hf42": [8.58, 5.06, 6.06], "O43": [7.39, 1.23, 10.2], "O44": [5.77, 3.1, 9.82], "O45": [8.72, 0.67, 2.1], "O46": [9.34, 3.88, -0.31], "O47": [6.24, 10.12, 8.8], "O50": [5.0, 7.14, 1.58], "O52": [10.19, 9.8, 8.55], "O53": [1.24, 6.26, 4.92], "O55": [2.46, 1.84, 3.15], "O56": [4.1, 4.15, 3.34], "O57": [10.46, 6.19, 6.64], "O59": [4.05, 4.63, -0.13], "O60": [4.14, 9.12, 8.09], "O61": [0.88, 0.53, 5.0], "O62": [10.3, 3.87, 5.58], "O63": [8.82, 3.84, 7.84], "O64": [4.41, 0.32, 2.96], "O67": [8.67, 1.61, 4.89], "O68": [5.38, 9.75, 0.62], "O69": [3.45, 6.71, 3.68], "O71": [7.1, 6.63, 2.86], "O72": [1.15, 4.82, 2.63], "O73": [3.52, 3.04, 8.56], "O74": [2.64, 1.23, 7.02], "O75": [1.51, 8.56, 6.32], "O76": [8.18, 8.29, 9.21], "O78": [6.63, 0.63, 4.01], "O79": [7.93, 8.35, 0.89], "O80": [7.07, 3.71, 5.61], "O81": [9.85, 8.83, 6.31], "O82": [0.57, 0.25, 2.41], "O83": [0.3, 2.66, 1.06], "O84": [4.44, 2.08, 1.23], "O85": [9.69, 0.07, -0.01], "O86": [5.61, 10.33, 6.04], "O91": [-0.03, 1.76, 6.97], "O92": [1.87, 4.38, 7.49], "O93": [4.74, 2.35, 4.9], "O94": [5.94, 8.49, 3.93], "O97": [9.47, 5.41, 3.87], "O98": [2.51, 10.11, 1.24], "O102": [7.46, 6.03, 10.25], "O105": [1.15, 8.53, 3.8], "O107": [-0.17, 2.76, 3.68], "O108": [3.45, 9.31, 4.63], "O110": [8.31, 6.99, 5.38], "Si112": [7.05, 3.51, 2.16]}}]}